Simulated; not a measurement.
{"formula": "Cs2NaAsO4", "space_group": "P2_1/m", "property": "elastic stiffness", "method": {"name": "r²SCAN, from the stresses under strains of about 1% with the atoms relaxed, at 0 K", "program": "dft", "known_error": "In our tests of r²SCAN on semiconductors and insulators without moments, the bulk modulus was typically 6% from the measured one (167 crystals), and the shear modulus 4%, mostly too high (57)."}, "notes": ["The constants are the independent ones, in Voigt's notation, with x along a and y in the plane of a and b.", "The first three moduli are a polycrystal's, as Hill's means of Reuss's and Voigt's bounds, and they give the sound speeds and the Debye temperature. The hydrostatic bulk modulus is a single crystal's, in the limit of zero pressure. The minimum conductivity is Cahill's estimate of what vibrations alone would carry in the same solid fully disordered, at high temperature, and isn't the crystal's.", "An elastically stable crystal can still have unstable vibrations.", "The remaining notes are on the crystal's structure and ground state.", "The gap in r²SCAN is typically 20 to 30% too narrow, by our tests."], "values": {"bulk_modulus_GPa": 36.4, "shear_modulus_GPa": 16.8, "young_modulus_GPa": 43.6, "poisson_ratio": 0.3, "elastically_stable": true, "elastic_constants_GPa": {"C11": 68.9, "C12": 12.0, "C13": 28.8, "C22": 72.6, "C23": 21.8, "C33": 62.2, "C44": 16.9, "C55": 21.2, "C66": 7.6, "C15": -0.3, "C25": 1.8, "C35": 3.8, "C46": -1.6}, "density_g_per_cm3": 4.6, "hydrostatic_bulk_modulus_GPa": 36.3, "bulk_modulus_bounds_GPa": [36.3, 36.5], "shear_modulus_bounds_GPa": [15.0, 18.5], "universal_anisotropy_index": 1.2, "bulk_over_shear_modulus": 2.17, "young_moduli_along_x_y_z_GPa": [55.3, 64.9, 45.6], "linear_compressibilities_along_x_y_z_per_TPa": [9.25, 9.74, 8.52], "longitudinal_sound_speed_km_per_s": 3.57, "transverse_sound_speed_km_per_s": 1.91, "mean_sound_speed_km_per_s": 2.13, "debye_temperature_K": 237, "minimum_lattice_thermal_conductivity_W_per_m_K": 0.57}, "structure": {"cell": {"a": 6.052, "b": 6.158, "c": 8.29, "beta": 92.25}, "sites": [["Cs", "2e", 0.1639, 0.25, 0.1878], ["Cs", "2e", 0.7017, 0.25, 0.4934], ["Na", "2e", 0.6389, 0.25, 0.9775], ["As", "2e", 0.2132, 0.25, 0.7613], ["O", "2e", 0.2023, 0.25, 0.5567], ["O", "2e", 0.9526, 0.25, 0.8306], ["O", "4f", 0.3543, 0.0283, 0.8325]], "relaxed_in": "r²SCAN", "starting_structure": "a measured one from the Crystallography Open Database"}, "ground_state": {"method": "r²SCAN", "program": "dft", "energy_above_hull_meV_per_atom": 0, "magnetic_order": "none"}, "run_times": {"this_property": ["r²SCAN relaxation in a fixed cell for the elastic constants, 9 runs (16 atoms, 75 k-points): from 11 s (3 steps) to 27 s (5 steps) on 16 vCPUs (AMD EPYC), summing to 2.8 min."]}}